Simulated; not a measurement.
{"formula": "WP", "space_group": "P-6m2", "property": "plasma frequency and Fermi velocity", "method": {"name": "r²SCAN", "program": "The DFT code and BoltzTraP2 26.3.1", "known_error": "In our tests on 28 metals, its plasma frequencies missed the measured ones by 13% in the median and were mostly too high, most of all in the magnets Fe and FeSn, at 1.7 and 2.6 times the measured."}, "notes": ["BoltzTraP2 interpolated the bands from 484 irreducible k-points. The sums over the Fermi surface are at 300 K, without spin–orbit coupling. The plasma frequency is Drude's, unscreened. All electrons are taken to have one mean free path λ, which isn't calculated. Correlations that make electrons heavier are left out."], "values": {"plasma_frequency_eV": 6.0, "rms_fermi_velocity_1e5_m_per_s": 7.48, "resistivity_times_mean_free_path_1e-16_ohm_m2": 10.6, "lowest_plasma_frequency_eV": 5.6, "highest_plasma_frequency_eV": 6.72, "resistivity_times_mean_free_path_along_best_axis_1e-16_ohm_m2": 8.24, "resistivity_times_mean_free_path_along_worst_axis_1e-16_ohm_m2": 12.3}, "structure": {"cell": {"a": 3.232, "c": 3.195}, "sites": [["W", "1a", 0, 0, 0], ["P", "1d", "1/3", "2/3", 0.5]], "relaxed_in": "r²SCAN", "starting_structure": "a calculated one from the Alexandria database"}, "ground_state": {"method": "r²SCAN", "program": "dft", "energy_above_hull_meV_per_atom": 0, "magnetic_order": "none"}, "notes_on_the_results": {"notes": ["The plasma frequency is 5.60 eV in the ab plane and 6.72 along c, with a root mean square of 6.00. On their own k-mesh, these sums have 0.36 states per eV and atom at the Fermi level.", "The resistivity times λ is 12.3 × 10⁻¹⁶ Ω m² in the ab plane and 8.24 along c, with a harmonic mean of 10.6.", "The remaining notes are on the crystal's structure and ground state.", "An estimate puts this formula's other structure higher. It rests on a stored DFT result in the DFT code's r²SCAN."]}, "run_times": {"this_property": ["r²SCAN single point with band energies, 3 runs (2 atoms, 12×12×12 k-mesh): from 5 s (bands at 484 k-points) to 7 s (bands at 320 k-points) on 4 vCPUs (AMD EPYC), summing to 18 s.", "BoltzTraP2, band interpolation and Boltzmann transport, 2 runs (2 atoms, 2 bands): 7 s (192 irreducible k-points) and 7 s (484 irreducible k-points) on 4 vCPUs (Intel Xeon).", "Together these used 2.1 vCPU-minutes."]}}